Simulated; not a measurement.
{"formula": "Ag7PbP3S12", "space_group": "P2_1/c", "property": "the gap and the moments in HISS, a hybrid with two range separations", "method": {"name": "a middle-range hybrid, starting from the crystal as relaxed in r²SCAN", "program": "dft", "run_in": "HISS", "in_general": "HISS has exact exchange only at middle range (Lucero et al., 2012). Spin–orbit coupling and zero-point motion are left out. Allowing for those, in our tests it usually beat HSE06 in main-group semiconductors above 1.5 eV (tetrahedral ones mostly within 0.3), copper and silver halides, and wide-gap ionic crystals, though there it stays too narrow. Narrower gaps were too wide, and transition-metal oxides' by up to 3 eV. The DFT code gives the levels and the moments, and our own scripts find the band edges among them.", "caveats": ["Spin–orbit coupling, which is left out, may narrow this gap. In our tests on 186 insulators with lead, pooled over methods from PBE and r²SCAN to hybrids and G₀W₀, it took 0.3 eV off the gap in the median, and up to 1.4.", "The authors of HISS fitted its three parameters partly to the band gaps of a small set of solids, and this crystal may have been among them."]}, "notes": ["The DFT code calculated the crystal as relaxed in r²SCAN, with no atom moved, in HISS, which has exact exchange only at middle range, on PBE: at most 36%, where two electrons are 0.8 Å apart, and none where they meet or are far apart."], "values": {"band_gap_by_HISS_in_eV": 3.05, "excess_of_the_least_direct_gap_over_the_band_gap_by_HISS_in_eV": 0}, "structure": {"cell": {"a": 10.866, "b": 9.927, "c": 21.347, "beta": 118.97}, "sites": [["Ag", "4e", 0.0213, 0.1072, 0.4258], ["Ag", "4e", 0.0361, 0.6094, 0.5681], ["Ag", "4e", 0.3239, 0.1137, 0.2434], ["Ag", "4e", 0.3332, 0.7075, 0.0838], ["Ag", "4e", 0.356, 0.6378, 0.916], ["Ag", "4e", 0.3821, 0.5143, 0.5302], ["Ag", "4e", 0.3841, 0.1026, 0.7549], ["Pb", "4e", 0.0722, 0.5371, 0.2865], ["P", "4e", 0.0282, 0.7447, 0.4172], ["P", "4e", 0.3135, 0.7476, 0.7311], ["P", "4e", 0.3342, 0.2489, 0.4052], ["S", "4e", 0.0852, 0.2468, 0.6923], ["S", "4e", 0.1083, 0.2467, 0.0433], ["S", "4e", 0.1207, 0.2358, 0.3521], ["S", "4e", 0.1408, 0.5637, 0.4355], ["S", "4e", 0.1756, 0.6041, 0.9597], ["S", "4e", 0.1995, 0.7117, 0.7831], ["S", "4e", 0.241, 0.5824, 0.1673], ["S", "4e", 0.2848, 0.5898, 0.6609], ["S", "4e", 0.3802, 0.0683, 0.871], ["S", "4e", 0.4095, 0.2449, 0.0131], ["S", "4e", 0.4271, 0.0943, 0.3783], ["S", "4e", 0.48, 0.2404, 0.1949]], "relaxed_in": "r²SCAN", "starting_structure": "a measured one from the Crystallography Open Database"}, "notes_on_the_results": {"notes": ["Band gap (HISS): 3.05 eV, direct, at the zone-boundary point k = (0.5, 0, 0). The valence bands are as high at Γ, to within 0.01 eV. Spin–orbit coupling, which is left out, may narrow this gap. In our tests on 186 insulators with lead, pooled over methods from PBE and r²SCAN to hybrids and G₀W₀, it took 0.3 eV off the gap in the median, and up to 1.4. r²SCAN's own gap is 2.03 eV, and direct. Here k is in the reciprocal axes of the conventional cell."]}, "run_times": {"this_calculation": ["HISS single point with band energies (92 atoms, 4 k-points, bands at 2 k-points): 63 min on 32 vCPUs (AMD EPYC)."]}}